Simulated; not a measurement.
{"property": "formation energy and charge levels of a defect in a 2D semiconductor or insulator", "host": "monolayer ZrS₂ (1T)", "formula": "ZrS2", "defect": "Al on a site of Zr", "symbol": "Al_Zr", "series": ["Atoms on a site of Zr, in monolayer ZrS₂, with what is put in changing", "Monolayers with Al on the site of a cation, with the host changing"], "method": "Plane-wave PAW DFT in our DFT code, on a free-standing monolayer that repeats only in its plane, with no symmetry and no vibrations. r²SCAN+rVV10 made 67 rough relaxations in a cell of 36 sites at one k-point, from different sites, remade bonds, random moves and net spins, and from the lowest neutral shapes among 120 relaxations in a learned potential. The search had no starts from the learned potential PET-MAD. In 3,051 other cases its starts gave a neutral form over 0.1 eV (4% of a typical gap) below the other first starts' in 1.0%, and such a form of another defect in 2.4%. That test covered only neutral states. r²SCAN+rVV10 relaxed the lowest few at each charge in the main cell of 108 sites at Γ, and HSE06, which has no dispersion here, relaxed the lowest few of those, and each charge's shape at the next. r²SCAN+rVV10 also tried HSE06's lowest. rev-vdW-DF2 relaxed only r²SCAN+rVV10's lowest, or failing that HSE06's. Each of these three functionals has its own lattice, which is held. Forces were brought under 0.025 eV/Å. The charges from −2 to +2 were tried. The screened hybrid is a single point on HSE06's structure. It is r²SCAN with a share of exact exchange that follows the sheet's calculated screening, from 9% at short range to 100% at long range. Spin–orbit coupling is only in the values that name it, which are single points with any moment along the normal. Each listed charge's lowest state in the main cell was tested by our DFT code's search for lower electronic states. A charged cell is corrected to a lone defect by our own form of the dielectric-slab correction (after Komsa and others, Phys. Rev. X 4, 031044), with r²SCAN+rVV10's static polarisabilities and the far atoms' potentials.", "lab_check_and_known_error": "This kind missed its lab check for levels, sites and ionisation energies, and passed it for the type of doping. The levels were measured by tunnelling in Mo and W dichalcogenides on substrates, while these sheets are free, and are themselves uncertain by 0.1 to 0.35 eV. With spin–orbit shifts added, HSE06's one-electron levels missed 21 measured depths by 0.30 eV on average (14% of the gap, against a mark of 10%), mostly by being shallower, and ordered 87% of clearly different pairs rightly. Its charge transition levels missed 12 by 0.29 eV (15%), the screened hybrid's by 0.27 (14%), and both ordered only 55% rightly. HSE06 had the measured type of doping in 24 of 26 cases, and the site, shape or spin in 10 of 14, some of them measured on thicker crystals, and two hosts' ionisation energies missed by 3% on average. Before doubtful measurements were set aside those were 25 of 29, 10 of 15 and, for three hosts, 6%. No formation energy was checked against a measurement. In r²SCAN+rVV10, and mostly in Mo and W dichalcogenides, a cell about twice as large moved formation energies and levels by 0.02 eV on average (under 1% of the mean energy or gap), though a shallow carrier's can move by 0.2. In that functional VASP repeated 49 formation energies to 0.02 eV on average (0.7% of their mean size), and 99 levels to under 0.01 eV (0.3% of the gap). In 59 cases from across this kind, a search with three times the starts found an HSE06 state that was over 0.1 eV lower (4% of a typical gap) at 10 of 195 charges, by up to 0.85 eV, though at none in a Mo or W dichalcogenide.", "definitions": "A defect counts as named while its guests stay near their sites and no other atom leaves its own by most of a bond. Other defects of the same atoms, such as swaps, weren't searched in full. Charge transition levels are thermodynamic, between the lowest shapes and spins found at each charge, and include the weakly screened energy of charging a sheet in vacuum. Of the band gaps, only the screened hybrid's and G₀W₀'s have that energy too, so a level just beyond another method's edge (a negative depth) can be inside a free sheet's gap. The screened hybrid's depths can be a few tenths of an eV too large, as its gap is mostly wider than G₀W₀'s and lacks spin–orbit coupling. A substrate or a dielectric would narrow the gap, and make donors and acceptors shallower. A carrier spreads over the cell if its mean weight on the outer half of the atoms is over 60% of that on all. A charge that is only such a carrier isn't counted, and a method that doesn't hold a charge has no value for its levels. A defect that is positive at mid-gap acts as a donor, and one that is negative as an acceptor, while a neutral one may still be a deep trap. There two charges are given where a level lies within 0.1 eV, and a neutral defect's spread carrier counts as given up. The screening length is 2π times the in-plane polarisability. One-electron levels are Kohn–Sham eigenvalues above that method's valence band, aligned by the far atoms with no charge correction. They're among the ten bands on either side of the last filled one, less those that spread over the cell. Without spin or spin–orbit coupling each holds two electrons. HSE06's solid reservoirs have r²SCAN+rVV10's cells, which are scaled to its own minimum unless they hold layers, chains or molecules. In a limit that is rich in one of the host's elements, the monolayer sets the other's, and no further compound is considered. A method in which the monolayer is unstable against its elements has no such limits. Heights count from the bent sheet, and nearest atoms are in Å from the defect's middle, with z along the normal. Moments are Hirshfeld's. A small v is a vacancy.", "notes": ["Al_Zr(0) is counted, in r²SCAN+rVV10 and the runs that start from it, with another shape. There: One Al lies on a site of Zr, with 6 S at 2.46 Å.", "At the charge -2, r²SCAN+rVV10 didn't hold a further electron at the defect.", "In the screened hybrid the charge +2 isn't listed as stable, since it's the lowest only at Fermi levels where the perfect sheet itself traps carriers, or within 0.05 eV of those."], "host_values": {"lattice_constants_Å": {"HSE06": [3.678], "r²SCAN+rVV10": [3.678], "rev-vdW-DF2": [3.664]}, "bonds_in_HSE06_Å": {"Zr–S": [2.56]}, "band_gap_eV": {"HSE06": 2.05, "screened hybrid": 2.86, "r²SCAN+rVV10": 1.54, "rev-vdW-DF2": 1.14, "r²SCAN+rVV10 with spin–orbit coupling": 1.49, "G₀W₀ from r²SCAN, on HSE06's structure": 2.77}, "valence_band_from_the_vacuum_eV": {"HSE06": -7.11, "screened hybrid": -7.51, "r²SCAN+rVV10": -6.8, "rev-vdW-DF2": -6.59, "r²SCAN+rVV10 with spin–orbit coupling": -6.76}, "static_screening_length_in_r²SCAN+rVV10_Å": 122.3, "carriers_trapped_by_the_perfect_sheet": {"about": "In the same cells and methods, the sheet with no defect was searched for a pair of holes or of electrons that traps itself, from joined atoms and broken bonds, and in HSE06 for a single carrier, from a few distortions. A positive depth means that they are lower trapped than in the band, and a negative one that the state is metastable. No barrier to trapping was calculated, and none of this was checked against a measurement.", "states": [{"carriers": "two holes", "structure_in_HSE06": "Of the host's atoms, these have drawn together: S–S from 3.68 to 2.08 Å. Of the host's atoms, these have drawn apart: S–Zr from 2.56 to 3.67 Å (×2). The sheet bends by 0.3 Å across the cell.", "transition": "(+2/0)", "above_the_valence_band_eV": {"HSE06": -0.04, "screened hybrid": 0.24, "r²SCAN+rVV10": -0.44}}]}, "formation_energy_eV_per_formula_unit": {"HSE06": -5.29, "r²SCAN+rVV10": -5.19, "rev-vdW-DF2": -4.7}}, "formation_energy_when_neutral_eV": {"caution": "Some of these results are doubtful; see the notes after them.", "from fcc Al and hcp Zr": {"HSE06": 3.9, "r²SCAN+rVV10": 3.73, "rev-vdW-DF2": 3.21}, "on the two limits": "They are lower bounds, since a guest's own compounds with the host's elements may form first, which can raise them by several eV.", "Zr-rich, with Al from fcc Al": {"HSE06": 3.9, "r²SCAN+rVV10": 3.73, "rev-vdW-DF2": 3.21}, "S-rich, with Al from fcc Al": {"HSE06": -1.39, "r²SCAN+rVV10": -1.46, "rev-vdW-DF2": -1.49}, "notes_on_the_results": {"caution": ["The defect overlaps its images, so this value depends on the cell's size. In r²SCAN+rVV10 it moves by +0.20 eV from Γ to the zone's boundary. In r²SCAN+rVV10 and rev-vdW-DF2 a carrier spreads over the cell, unlike in HSE06. At the charge 0, r²SCAN+rVV10 has another shape or spin than HSE06, and rev-vdW-DF2 starts from that."]}}, "charge_with_the_Fermi_level_at_mid_gap": {"HSE06": "-1", "screened hybrid": "-1", "r²SCAN+rVV10": "-1", "rev-vdW-DF2": "-1"}, "charges_stable_within_the_gap": {"HSE06": [1, -1], "screened hybrid": [1, -1]}, "charge_transition_levels": [{"transition": "(+2/+1)", "from_the_vacuum_eV": {"HSE06": -7.31, "screened hybrid": -7.34, "r²SCAN+rVV10": -7.28, "r²SCAN+rVV10 with spin–orbit coupling": -7.28}, "above_the_valence_band_eV": {"HSE06": -0.2, "screened hybrid": 0.17, "r²SCAN+rVV10": -0.48, "r²SCAN+rVV10 with spin–orbit coupling": -0.52}, "below_the_conduction_band_eV": {"HSE06": 2.26, "screened hybrid": 2.69, "r²SCAN+rVV10": 2.02, "r²SCAN+rVV10 with spin–orbit coupling": 2.02}, "notes_on_the_results": {"caution": ["In HSE06 and the screened hybrid the perfect sheet's own level for trapped holes is deeper than this one or within 0.2 eV of it, so in this step the defect holds them little better, if at all."]}}, {"transition": "(+1/0)", "caution": "Some of these results are doubtful; see the notes after them.", "from_the_vacuum_eV": {"HSE06": -6.19, "screened hybrid": -6.34, "r²SCAN+rVV10": -6.5, "rev-vdW-DF2": -6.63, "r²SCAN+rVV10 with spin–orbit coupling": -6.54}, "above_the_valence_band_eV": {"HSE06": 0.92, "screened hybrid": 1.17, "r²SCAN+rVV10": 0.3, "rev-vdW-DF2": -0.04, "r²SCAN+rVV10 with spin–orbit coupling": 0.22}, "below_the_conduction_band_eV": {"HSE06": 1.13, "screened hybrid": 1.69, "r²SCAN+rVV10": 1.23, "rev-vdW-DF2": 1.18, "r²SCAN+rVV10 with spin–orbit coupling": 1.27}, "notes_on_the_results": {"caution": ["The defect overlaps its images, so this value depends on the cell's size. In r²SCAN+rVV10 it moves by +0.12 eV from Γ to the zone's boundary. In r²SCAN+rVV10, rev-vdW-DF2 and r²SCAN+rVV10 with spin–orbit coupling a carrier spreads over the cell, unlike in HSE06. At the charge 0, r²SCAN+rVV10 has another shape or spin than HSE06, and rev-vdW-DF2 starts from that. In HSE06 the charge 0 is never the lowest (negative U)."]}}, {"transition": "(0/-1)", "caution": "Some of these results are doubtful; see the notes after them.", "from_the_vacuum_eV": {"HSE06": -6.74, "screened hybrid": -6.79, "r²SCAN+rVV10": -6.6, "rev-vdW-DF2": -6.4, "r²SCAN+rVV10 with spin–orbit coupling": -6.57}, "above_the_valence_band_eV": {"HSE06": 0.37, "screened hybrid": 0.71, "r²SCAN+rVV10": 0.2, "rev-vdW-DF2": 0.2, "r²SCAN+rVV10 with spin–orbit coupling": 0.19}, "below_the_conduction_band_eV": {"HSE06": 1.69, "screened hybrid": 2.14, "r²SCAN+rVV10": 1.34, "rev-vdW-DF2": 0.94, "r²SCAN+rVV10 with spin–orbit coupling": 1.3}, "notes_on_the_results": {"caution": ["The defect overlaps its images, so this value depends on the cell's size. In r²SCAN+rVV10 it moves by -0.18 eV from Γ to the zone's boundary. In r²SCAN+rVV10, rev-vdW-DF2 and r²SCAN+rVV10 with spin–orbit coupling a carrier spreads over the cell, unlike in HSE06. At the charge 0, r²SCAN+rVV10 has another shape or spin than HSE06, and rev-vdW-DF2 starts from that. In HSE06 the charge 0 is never the lowest (negative U)."]}}, {"transition": "(+1/-1)", "from_the_vacuum_eV": {"HSE06": -6.47, "screened hybrid": -6.57, "r²SCAN+rVV10": -6.55, "rev-vdW-DF2": -6.52, "r²SCAN+rVV10 with spin–orbit coupling": -6.55}, "above_the_valence_band_eV": {"HSE06": 0.64, "screened hybrid": 0.94, "r²SCAN+rVV10": 0.25, "rev-vdW-DF2": 0.08, "r²SCAN+rVV10 with spin–orbit coupling": 0.21}, "below_the_conduction_band_eV": {"HSE06": 1.41, "screened hybrid": 1.92, "r²SCAN+rVV10": 1.29, "rev-vdW-DF2": 1.06, "r²SCAN+rVV10 with spin–orbit coupling": 1.29}}], "agreement_of_the_methods": "HSE06, r²SCAN+rVV10 and rev-vdW-DF2 agree on the sign of the formation energy from the elements, and span 0.69 eV, or 18% of the largest. HSE06, screened hybrid, r²SCAN+rVV10 and rev-vdW-DF2 agree on its charge at mid-gap. From the vacuum, the 3 functionals' (+2/+1) levels span 0.06 eV, or 3% of HSE06's gap. From the vacuum, the 4 functionals' (+1/0) levels span 0.44 eV, or 21% of HSE06's gap. From the vacuum, the 4 functionals' (0/-1) levels span 0.39 eV, or 19% of HSE06's gap. From the vacuum, the 4 functionals' (+1/-1) levels span 0.10 eV, or 5% of HSE06's gap.", "states": [{"charge": 2, "method": "HSE06", "net_spin_μB": 1, "structure": "One S lies in the sheet's middle plane, bridging two atoms, with 1 S at 2.07 Å, 1 Al at 2.29 Å and 2 Zr at 2.75 and 2.93 Å. One Al lies 0.61 Å along the normal and 0.76 Å sideways from a site of Zr, with 4 S at 2.21 (×2), 2.25 and 2.29 Å and 2 Zr at 3.19 Å. From it, that site's other neighbours are 2 S at 3.27 and 3.68 Å. A site of S is empty, and around it Zr–Zr is 4.07 Å, against 3.68 Å in the perfect sheet. Those two sites are 2.56 Å apart. The sheet bends by 0.3 Å across the cell.", "largest_moments_μB": ["S 0.57", "S 0.22"], "Bader_charges_e": ["S -0.73", "Al +2.34"], "one_electron_levels_in_the_gap_eV": {"HSE06": ["1.24: down, empty, 83% on S, 17% on Zr"], "r²SCAN+rVV10 with spin–orbit coupling": ["0.57: empty"]}, "charge_correction_eV": 1.76, "nearest_atoms": ["S -0.37 0.34 0.09", "Al 1.43 -0.89 -0.61", "S 0.65 1.49 1.48", "S 0.73 -2.75 -1.56", "S 2.72 0.57 -1.66", "S 2.56 -1.53 1.23", "Zr -1.16 2.97 0.31", "S -1.17 -1.80 1.82", "Zr -3.08 -0.60 0.64", "Zr 4.55 -0.53 -0.10", "Zr 2.65 -3.78 -0.05", "S -2.91 1.70 1.72", "S -2.88 -2.39 -1.16", "S 0.61 3.65 -1.35", "S -4.61 0.51 -1.09", "S 4.45 -2.65 -1.53", "S -2.93 3.68 -1.25", "Zr -1.08 -3.72 0.08", "Zr 2.69 2.71 -0.16"]}, {"charge": 1, "method": "HSE06", "net_spin_μB": 0, "structure": "One Al lies 0.68 Å along the normal and 0.67 Å sideways from a site of Zr, with 4 S at 2.21, 2.24, 2.26 and 2.31 Å and 2 Zr at 3.23 Å. From it, that site's other neighbours are 2 S at 2.93 and 3.76 Å. Of the host's atoms, these have drawn together: S–S from 3.57 to 2.12 Å. The sheet bends by 0.4 Å across the cell.", "Bader_charges_e": ["Al +2.35"], "one_electron_levels_in_the_gap_eV": {"HSE06": [], "r²SCAN+rVV10 with spin–orbit coupling": []}, "charge_correction_eV": 0.44, "nearest_atoms": ["Al 0.00 0.00 -0.61", "S -1.87 1.34 -0.42", "S -0.76 2.22 1.15", "S -0.66 -1.94 -1.44", "S 1.37 1.37 -1.73", "S 1.19 -0.62 1.21", "S -2.55 -0.96 1.98", "Zr 3.17 0.32 -0.13", "Zr 1.28 -2.91 0.00", "Zr -2.42 -2.79 0.39", "S 3.09 -1.83 -1.51", "Zr 1.31 3.56 -0.30", "Zr -4.26 0.23 0.73"], "next_states_found": [{"higher_by_eV": {"HSE06": 0.06}, "net_spin_μB": 0, "structure": "One Al lies 0.51 Å sideways from a site of Zr, with 6 S at 2.27 (×2), 2.46 (×2) and 2.51 (×2) Å and 3 Zr at 3.25 and 3.43 (×2) Å. Of the host's atoms, these have drawn together: S–S from 3.57 to 2.16 Å. The sheet bends by 0.2 Å across the cell."}]}, {"charge": 0, "method": "HSE06", "net_spin_μB": 1, "structure": "One Al lies 0.25 Å sideways from a site of Zr, with 6 S at 2.35 (×2), 2.44 (×2) and 2.50 (×2) Å and 3 Zr at 3.42 and 3.51 (×2) Å. Around a taken site of Zr, S–S has closed from 3.57 to 2.91 Å. The sheet bends by 0.2 Å across the cell.", "largest_moments_μB": ["S 0.42", "S 0.41"], "Bader_charges_e": ["Al +2.36"], "one_electron_levels_in_the_gap_eV": {"HSE06": ["1.21: down, empty, 86% on S, 12% on Zr"], "r²SCAN+rVV10 with spin–orbit coupling": []}, "nearest_atoms": ["Al 0.00 0.00 0.02", "S -1.76 1.24 -1.12", "S -0.20 2.15 1.15", "S 1.70 -0.84 1.41", "S -0.13 -1.89 -1.38", "S 1.64 1.15 -1.48", "S -1.82 -0.85 1.50", "Zr 1.71 -2.96 0.01", "Zr 3.51 0.20 -0.08", "Zr -1.93 -2.94 0.09", "Zr -3.76 0.20 0.27", "Zr 1.71 3.35 -0.26", "Zr -2.04 3.54 0.01"], "next_states_found": [{"higher_by_eV": {"HSE06": 0.14}, "net_spin_μB": 1, "structure": "One Al lies on a site of Zr, with 6 S at 2.46 Å."}, {"higher_by_eV": {"HSE06": 0.91}, "net_spin_μB": 1, "structure": "One Al lies 0.66 Å along the normal and 0.67 Å sideways from a site of Zr, with 4 S at 2.22, 2.24, 2.26 and 2.31 Å and 2 Zr at 3.24 Å. From it, that site's other neighbours are 2 S at 2.93 and 3.74 Å. Of the host's atoms, these have drawn together: S–S from 3.57 to 2.13 Å. The sheet bends by 0.4 Å across the cell."}]}, {"charge": -1, "method": "HSE06", "net_spin_μB": 0, "structure": "One Al lies on a site of Zr, with 6 S at 2.46 Å.", "Bader_charges_e": ["Al +2.36"], "one_electron_levels_in_the_gap_eV": {"HSE06": [], "r²SCAN+rVV10 with spin–orbit coupling": []}, "charge_correction_eV": 0.46, "nearest_atoms": ["Al 0.00 0.00 0.00", "S 0.00 -2.03 -1.39", "S -1.76 1.02 -1.39", "S 1.75 1.02 -1.39", "S 1.76 -1.01 1.40", "S -1.76 -1.01 1.40", "S 0.00 2.03 1.40", "Zr 1.80 -3.12 0.00", "Zr 3.60 0.00 0.00", "Zr -1.80 3.12 0.01", "Zr 1.80 3.12 0.01", "Zr -1.81 -3.12 0.01", "Zr -3.61 0.00 0.00"]}], "run_times": ["r²SCAN+rVV10 single point in our DFT code (36 atoms): 11 s on 4 vCPUs (AMD EPYC).", "r²SCAN+rVV10 rough relaxations of the search, up to eight in turn, in our DFT code, 16 runs (36 atoms): 30 to 673 s each on 4 vCPUs (AMD EPYC 9755).", "relaxations with a learned potential, and not DFT (36 atoms): 5 s on one shared H100.", "r²SCAN+rVV10 single point in our DFT code, 6 runs (108 atoms): 29 to 120 s each on 16 vCPUs (AMD EPYC, AMD EPYC 9755, Intel Xeon 6975P-C).", "r²SCAN+rVV10 relaxation in our DFT code, 10 runs (108 atoms): 92 to 366 s each on 16 vCPUs (AMD EPYC 9755, Intel Xeon 6975P-C).", "HSE06 single point in our DFT code (108 atoms): 15 s on one H200.", "HSE06 relaxation in our DFT code, 13 runs (108 atoms): 13 to 29 s each on one H100.", "HSE06 search for a lower electronic state in our DFT code, 5 runs (108 atoms): 33 to 46 s each on one H100.", "r²SCAN+rVV10 search for a lower electronic state in our DFT code, 5 runs (108 atoms): 262 to 418 s each on 16 vCPUs (AMD EPYC 9755).", "screened hybrid single point in our DFT code (108 atoms): 24 s on one H100.", "screened hybrid single point with a search for a lower electronic state in our DFT code, 4 runs (108 atoms): 36 to 73 s each on one H100.", "rev-vdW-DF2 single point in our DFT code (108 atoms): 21 s on 16 vCPUs (AMD EPYC).", "rev-vdW-DF2 relaxation with a search for a lower electronic state in our DFT code, 4 runs (108 atoms): 82 to 529 s each on 16 vCPUs (AMD EPYC 9755, Intel Xeon 6975P-C).", "r²SCAN+rVV10 spin–orbit single point in our DFT code (108 atoms): 16 s on one H200.", "r²SCAN+rVV10 spin–orbit single point with a search for a lower electronic state in our DFT code, 4 runs (108 atoms): 17 to 41 s each on one H100."]}